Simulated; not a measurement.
{"formula": "La2Pt4GaAs3", "space_group": "P-4m2", "property": "orbital make-up of the electronic states", "method": {"name": "r²SCAN, with Löwdin's projections of the states", "program": "our DFT code", "known_error": "In our tests on 61 crystals, our DFT code and VASP agreed within 0.05 eV on a centre and 1 point on a share nine times in ten, but another choice of orbitals often changes a share by 10 to 60% of itself, and typically moves a centre by 0.1 eV, or by 0.3 for an early metal's d and 0.7 for a metal's p."}, "notes": ["Our DFT code projects the states on free atoms' orbitals, made orthogonal by Löwdin's method, and our own script averages over energy, so counts and shares are approximate.", "A shell's centre is the mean energy of the middle 80% of its filled states, over all its element's atoms, and its marks are the means around their 10% and 90% points. Its count includes its share of the bonds, so a formally empty shell has one too.", "Energies are from the Fermi level, and states are counted down to −12 eV, or −17 for La 5d, Ga 4s, Ga 4p, As 4s and As 4p. A shell may have gaps between its marks, so its centre is a mean and needn't be a level. Weight in a distant band can pull a mark far out, and the centre too.", "Densities of states are of both spins, and are converged to about 5%, except beside narrow peaks and in dips. Those at the Fermi level are averaged over about 0.1 eV, so beside a steep edge they take in its tail.", "The rest of the states lies in shells that aren't named, such as most elements' outer s, or in no orbital, as between the atoms. Most metals' empty p shells aren't projected on, so their neighbours' counts and shares take in part of that weight.", "The d shell of La is wide enough to take in part of the neighbours' states, so its weight in the filled states and at the Fermi level can be too high.", "The f shell of La is empty in the free atom, so its count is mixed in from other states, and its weight in the filled states and at the Fermi level depends much on the projection.", "These states are calculated without spin–orbit coupling, which would split Pt 5d."], "values": {"filled_shells": {"La 5d": {"electrons_per_atom": 2.1, "centre_eV": -2.9, "lower_mark_eV": null, "upper_mark_eV": -0.4}, "La 4f": {"electrons_per_atom": 0.2, "centre_eV": -2.02, "lower_mark_eV": -5.2, "upper_mark_eV": -0.2}, "Pt 5d": {"electrons_per_atom": 8.8, "centre_eV": -3.76, "lower_mark_eV": -5.7, "upper_mark_eV": -1.6}, "Ga 4s": {"electrons_per_atom": 1.2, "centre_eV": -6.77, "lower_mark_eV": -8.6, "upper_mark_eV": -1.5}, "Ga 4p": {"electrons_per_atom": 2.1, "centre_eV": -3.48, "lower_mark_eV": null, "upper_mark_eV": -0.5}, "As 4s": {"electrons_per_atom": 1.6, "centre_eV": -11.97, "lower_mark_eV": -12.8, "upper_mark_eV": -5.1}, "As 4p": {"electrons_per_atom": 3.5, "centre_eV": -4.54, "lower_mark_eV": -6.8, "upper_mark_eV": -0.9}}, "states_at_the_fermi_level_per_eV_per_atom": 0.37, "mean_states_per_eV_per_atom_in_ranges_from_the_fermi_level": {"−1.5 to 0 eV": 0.55, "−0.3 to 0 eV": 0.45, "0 to 0.3 eV": 0.36, "0 to 1.5 eV": 0.33}, "shares_at_the_fermi_level_percent": {"Pt 5d": 29, "As 4p": 23, "La 5d": 20, "Ga 4p": 8, "La 4f": 5, "As 4s": 4, "Ga 4s": 2, "the rest": 8}, "states_at_the_fermi_level_per_eV_per_atom_of_its_element": {"La 5d": 0.38, "La 4f": 0.099, "Pt 5d": 0.27, "Ga 4s": 0.091, "Ga 4p": 0.3, "As 4s": 0.045, "As 4p": 0.28}}, "structure": {"cell": {"a": 4.398, "c": 10.131}, "sites": [["La", "2g", 0, 0.5, 0.2457], ["Pt", "1a", 0, 0, 0], ["Pt", "1b", 0.5, 0.5, 0], ["Pt", "2g", 0, 0.5, 0.6231], ["Ga", "1c", 0.5, 0.5, 0.5], ["As", "1d", 0, 0, 0.5], ["As", "2g", 0, 0.5, 0.8674]], "relaxed_in": "r²SCAN", "starting_structure": "a calculated one from the Alexandria database"}, "ground_state": {"method": "r²SCAN", "program": "our DFT code", "energy_above_hull_meV_per_atom": 88, "magnetic_order": "none"}, "notes_on_the_results": {"notes": ["Part of La 5d lies far down, among the s bands, which pull its lower mark down to −8.5 eV, so that isn't given as a value.", "Part of Ga 4p lies far down, among the s bands, which pull its lower mark down to −8.6 eV, so that isn't given as a value.", "Within 1.5 eV of the Fermi level the density of states, per eV and atom and averaged over about 0.1 eV, is highest (0.82) at −0.50 eV. It stays above half of that from −0.88 to −0.08 eV. Within 1.5 eV of the Fermi level it is lowest (0.23) at +1.25 eV."]}, "run_times": {"this_property": ["Our DFT code, r²SCAN single point with density of states (10 atoms, 256 k-points, 1,575-point k-mesh for the density of states): 22 s on 16 vCPUs (AMD EPYC)."]}}